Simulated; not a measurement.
{"formula": "TaNbIrPt", "space_group": "Pmmm", "property": "plasma frequency and Fermi velocity", "method": {"name": "r²SCAN", "program": "The DFT code and BoltzTraP2 26.3.1", "known_error": "In our tests on 28 metals, its plasma frequencies missed the measured ones by 13% in the median and were mostly too high, most of all in the magnets Fe and FeSn, at 1.7 and 2.6 times the measured."}, "notes": ["BoltzTraP2 interpolated the bands from 510 irreducible k-points. The sums over the Fermi surface are at 300 K, without spin–orbit coupling. The plasma frequency is Drude's, unscreened. All electrons are taken to have one mean free path λ, which isn't calculated. Correlations that make electrons heavier are left out."], "structure": {"cell": {"a": 3.987, "b": 4, "c": 4.001}, "sites": [["Ta", "1a", 0, 0, 0], ["Nb", "1g", 0, 0.5, 0.5], ["Ir", "1d", 0.5, 0, 0.5], ["Pt", "1f", 0.5, 0.5, 0]], "relaxed_in": "r²SCAN", "starting_structure": "a calculated one from the Alexandria database"}, "values": {"plasma_frequency_eV": 6.94, "rms_fermi_velocity_1e5_m_per_s": 6.78, "resistivity_times_mean_free_path_1e-16_ohm_m2": 7.4, "lowest_plasma_frequency_eV": 6.84, "highest_plasma_frequency_eV": 7.02, "resistivity_times_mean_free_path_along_best_axis_1e-16_ohm_m2": 7.11, "resistivity_times_mean_free_path_along_worst_axis_1e-16_ohm_m2": 7.71}, "ground_state": {"method": "r²SCAN", "program": "dft", "energy_above_hull_meV_per_atom": 4, "magnetic_order": "none"}, "notes_on_the_results": {"notes": ["The plasma frequency is 7.02 eV along a, 6.97 along b and 6.84 along c, with a root mean square of 6.94. On their own k-mesh, these sums have 0.64 states per eV and atom at the Fermi level.", "The resistivity times λ is 7.11 × 10⁻¹⁶ Ω m² along b, 7.41 along c and 7.71 along a, with a harmonic mean of 7.40."]}, "run_times": {"this_property": ["r²SCAN single point with band energies, 3 runs (4 atoms, 686 k-points): from 13 s (bands at 189 k-points) to 16 s (bands at 320 k-points) on 4 vCPUs (AMD EPYC), summing to 42 s.", "BoltzTraP2, band interpolation and Boltzmann transport, 2 runs (4 atoms, 5 bands): 7 s (189 irreducible k-points) and 8 s (510 irreducible k-points) on 4 vCPUs (AMD EPYC).", "Together these used 3.8 vCPU-minutes."]}}